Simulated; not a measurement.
{"formula": "Li4CoSiO6", "space_group": "C2", "property": "magnetic ordering temperature, exchange couplings and magnons", "method": {"name": "r²SCAN+U (U = 2.3 eV on Co) fit to collinear orders' energies, with a classical Monte Carlo", "program": "The DFT code and UppASD 6.0.2", "known_error": "On oxides and fluorides with a U it was mostly too low, and came within a quarter of the measured ordering temperature for 7 of 9 in our first test but only 1 of 11 in a second, where it gave 0.1 to 2 times the measured one, and it was far too high for a ferromagnetic iodide."}, "notes": ["These values belong to the calculated collinear order, which may well not be the real one, and another order would have others.", "The couplings are from the energies of collinear orders, with the relaxed crystal held. 10 runs were made, in cells of up to 24 atoms. The k-meshes have 48 to 60 points.", "They are fitted to E = −Σ J e·e over pairs of unit vectors, so a positive J favours parallel spins. There are 5 couplings, out to 6.3 Å, which take in those of longer bonds. They have as many terms as there are energies, so nothing tests the fit.", "The model leaves out anisotropy, which can hold a collinear order against a small gain.", "The Curie–Weiss temperature is much rougher than an ordering temperature, and can have the wrong sign where couplings compete.", "A coupling's neighbours are the number of such pairs that an atom of its first site has, on average.", "With the same couplings, quantum spins S would have mean-field and Curie–Weiss temperatures (S + 1)/S times as large as these classical ones.", "With a U the couplings and magnons may still be too strong. Classical spins order too low, which can hide that in the temperature.", "The remaining notes are on the crystal's structure and ground state.", "In our tests on oxides, the gap in r²SCAN with a U missed measured ones by 0.5 eV on average, and was about as often too wide as too narrow.", "r²SCAN+U can choose the wrong magnetic order, or give one to a crystal that really has none."], "caution": "Some of these results are doubtful; see the notes after them.", "structure": {"cell": {"a": 4.815, "b": 8.271, "c": 4.954, "beta": 109.55}, "sites": [["Li", "2a", 0, 0, 0], ["Li", "2a", 0, 0.3205, 0], ["Li", "2a", 0, 0.647, 0], ["Li", "2b", 0, 0.1558, 0.5], ["Co", "2b", 0, 0.4875, 0.5], ["Si", "2b", 0, 0.8254, 0.5], ["O", "4c", 0.2088, 0.6649, 0.7186], ["O", "4c", 0.2364, 0.8377, 0.285], ["O", "4c", 0.2428, 0.9722, 0.7197]], "relaxed_in": "r²SCAN+U (U = 2.3 eV on Co)", "starting_structure": "a calculated one from the Open Quantum Materials Database"}, "values": {"curie_temperature_K": null, "mean_field_temperature_K": 9.2, "curie_weiss_temperature_K": 9.1, "model_keeps_the_order": false, "magnon_bandwidth_meV": null, "mean_spins_with_what_they_induce_μB": {"Co": 1.0}, "chief_couplings": [{"pair": "Co–Co", "distance_Å": 4.79, "neighbours": 4, "J_meV": 0.05}, {"pair": "Co–Co", "distance_Å": 4.82, "neighbours": 2, "J_meV": 1.08}, {"pair": "Co–Co", "distance_Å": 4.95, "neighbours": 2, "J_meV": 0.09}, {"pair": "Co–Co", "distance_Å": 5.64, "neighbours": 2, "J_meV": -0.08}, {"pair": "Co–Co", "distance_Å": 6.28, "neighbours": 4, "J_meV": -0.01}]}, "ground_state": {"method": "r²SCAN+U", "program": "dft", "energy_above_hull_meV_per_atom": 32, "magnetic_order": "ferromagnetic", "kind_of_order_is_decided_in_this_method": false}, "notes_on_the_results": {"notes": ["All of one atom's couplings add up to: Co +2.36 meV.", "Cooled in UppASD, the model ends in another collinear order, 0.01 meV per spin below this order. That gain is 0.9% of the cooled state's energy. In that state the Co–Co pairs at 4.95 Å that are parallel in this order have a mean cosine of −1.00, and the Co–Co pairs at 5.64 Å that are parallel in this order have a mean cosine of −1.00.", "In a classical Monte Carlo (UppASD) the cooled state orders at 3.0 K, against 9.2 K in mean field. Since that state isn't the collinear order that was calculated, only the mean-field figure, which is nearly the same for both, is given as a value. In one direction the order has next to no stiffness, so the Monte Carlo's figure depends much on the shape of the sample that was simulated, and isn't given as a value.", "The remaining notes are on the crystal's structure and ground state.", "The magnetic order is undecided, since the lowest states are too close to rank with confidence.", "The gap depends on the order: in r²SCAN+U and on the same k-points, another state, with opposed spins and no net moment, has a gap that is 0.11 eV wider."]}, "run_times": {"this_property": ["r²SCAN+U single point, 6 runs (24 atoms, spin-polarised): from 28 s to 42 s (both of those: 54 k-points) on 4 vCPUs (Intel Xeon), summing to 3.5 min.", "r²SCAN+U single point, 4 runs (24 atoms, 60 k-points, spin-polarised): 9 to 20 s each on 16 vCPUs (Intel Xeon), summing to 66 s.", "UppASD, classical Heisenberg Monte Carlo temperature scan with the model's ground state (1 spin and 7 couplings per cell, supercells of some thousands of spins): 32 s on 16 vCPUs (AMD EPYC).", "Together these used 40 vCPU-minutes."]}}